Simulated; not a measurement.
{"material": "amorphous La₅₃Ti₄₇ oxide", "family": "optical oxide films and glasses", "design": {"base": "Ti", "second": "La", "second_percent": 53, "third": null, "third_percent": 0, "fourth": null, "fourth_percent": 0}, "nominal_atomic_percent": {"La": 19.38, "O": 63.44, "Ti": 17.18}, "method": "One cell of this glass, which learned potentials quenched from the melt and DFT then relaxed. One cell's values scatter about the glass's. Springs kept the hot anions from pairing. So fast a quench leaves more disorder than a real glass has, and the composition may really crystallise or unmix. VASP then calculated the cells in r²SCAN+rVV10 at one k-point, without spin. A cell counts as relaxed if no force is over 0.15 eV/Å. A learned potential proposes how the ions follow a strain or a field, and directions in which it slides are pinned. That can leave one cell's modulus a fifth too high. The moduli are Voigt's averages, an upper bound. Neighbours are counted within 1.32 times the cation's usual distance to its three nearest anions, and their means are over the cations. The mean bond length averages each kind of bond's median. The formation energy is from the elements' crystals and molecules, whose runs had their own cutoff and k-meshes, with no correction. The electrons' responses are plain r²SCAN's. The spectrum is of independent electrons on a finer mesh, with the empty bands raised by HSE06's shift. Tauc's line is fitted where α is 30,000 to 200,000 per cm, and no gap is given where it ends well below the cells' lowest transitions. The index is at 633 nm, from ε∞ in a finite field, with that spectrum's dispersion.", "check_against_measurements": {"summary": "Against measurements on dense films and bulk glasses of oxides and oxynitrides, this method's mean error, and its root-mean-square error in a change, were: density 1% low and 5% (45 cases); Young's modulus 18% low and 21% (29 cases); index 1% high and 3% (34 cases); dielectric constant κ 3% low and 37% (76 cases); Tauc gap 13% low and 23% (31 cases, and 1 with no value). Over amorphous materials of all sorts, they were 1% high and 2% for 50 bond lengths, and 1% high and 13% for 53 coordination numbers. No formation energy or thermal conductivity was compared.", "properties": {"density": {"bar": "met", "least_change_taken_as_resolved": "12%"}, "Young's modulus": {"bar": "missed, with an error in a change of 21% (23% among films), against a bar of 11% and 64% for predicting no change", "least_change_taken_as_resolved": "26%"}, "refractive index": {"bar": "missed, with an error in a change of 4.1% among films, against a bar of 3.5% and 19% for predicting no change", "least_change_taken_as_resolved": "7%"}, "dielectric constant κ": {"bar": "missed, with an error in a change of 37% (45% among films), against a bar of 15% and 90% for predicting no change", "least_change_taken_as_resolved": "57%"}, "Tauc gap": {"bar": "missed, with an error in a change of 23%, against a bar of 9% and 39% for predicting no change", "least_change_taken_as_resolved": "26%"}, "mean bond length": {"bar": "missed, with an error in a change of 2.7% among films, against a bar of 2% and 22% for predicting no change", "least_change_taken_as_resolved": "4%"}, "mean coordination number": {"bar": "missed, with an error in a change of 13% (15% among films), against a bar of 10% and 69% for predicting no change", "least_change_taken_as_resolved": "17%"}}}, "known_limit": "In the comparison with measurements, five of nine films with much La or Zr had a calculated κ of 1.6 to 1.8 times the measured one, though two of LaLuO₃ had a third too little. So a rise in κ that comes from adding either may not be real.", "atoms_in_the_cell": {"La": 20, "O": 64, "Ti": 17}, "density_g_per_cm3": 5.328, "youngs_modulus_gpa": 84.01, "mean_coordination": 6.27, "mean_bond_length_angstrom": 2.271, "formation_energy_ev_per_atom": -3.619, "static_dielectric_constant": 25.781, "refractive_index": 2.145, "tauc_gap_ev": 4.479, "bulk_modulus_gpa": 78.037, "shear_modulus_gpa": 31.808, "electronic_dielectric_constant": 4.419, "hse06_gap_between_levels_at_gamma_ev": 4.504, "failures": [], "structure_from_the_learned_potential": {"cubic_cell_side_angstrom": 11.326, "positions_angstrom": {"La": [[7.227, 9.954, 3.917], [2.174, 0.832, 0.593], [3.516, 3.992, 6.384], [7.593, 8.735, 9.748], [2.7, 6.019, 2.923], [3.767, 10.054, 9.122], [10.727, 9.029, 2.065], [0.537, 2.616, 8.882], [10.636, 6.099, 10.045], [4.877, 7.83, 6.244], [5.314, 1.98, 3.411], [8.259, 3.645, 0.143], [11.17, 9.678, 9.043], [9.577, 1.642, 3.656], [8.732, 7.36, 6.64], [3.389, 9.84, 3.23], [7.747, 3.43, 7.324], [10.196, 5.59, 3.261], [6.034, 0.55, 0.268], [1.2, 7.724, 5.796]], "O": [[5.919, 6.226, 0.886], [0.08, 9.722, 6.503], [1.238, 2.335, 2.338], [7.031, 8.514, 5.686], [1.618, 9.967, 1.686], [2.404, 4.232, 4.29], [3.356, 4.925, 0.826], [7.293, 0.779, 2.964], [0.386, 8.015, 0.082], [4.95, 4.498, 2.929], [9.266, 7.474, 8.904], [7.495, 4.892, 9.583], [6.325, 10.689, 9.359], [0.643, 7.543, 8.414], [8.309, 1.295, 11.274], [1.827, 10.277, 10.418], [9.046, 6.158, 0.805], [7.708, 0.85, 6.904], [2.24, 0.379, 7.487], [4.963, 5.757, 5.232], [2.561, 6.057, 6.958], [3.315, 7.885, 1.467], [0.482, 1.05, 4.776], [4.976, 11.146, 4.602], [6.495, 1.947, 9.121], [3.931, 5.878, 9.395], [1.723, 3.043, 11.074], [10.621, 5.934, 5.667], [10.559, 3.784, 10.735], [9.887, 3.307, 1.878], [2.461, 10.498, 5.313], [6.365, 3.297, 5.097], [4.163, 0.587, 1.816], [1.04, 3.272, 6.546], [9.358, 2.931, 5.736], [10.777, 0.664, 7.502], [8.701, 8.014, 2.898], [5.513, 4.278, 7.818], [11.214, 0.882, 10.529], [7.138, 8.376, 0.666], [3.03, 8.467, 7.587], [0.59, 5.173, 1.594], [4.104, 1.121, 10.216], [11.162, 3.657, 4.19], [7.645, 5.468, 5.947], [9.235, 10.835, 4.953], [8.919, 9.814, 7.804], [3.22, 1.846, 5.015], [2.965, 8.02, 10.133], [6.202, 7.164, 8.411], [0.438, 7.408, 3.437], [6.169, 2.941, 1.189], [5.025, 10.492, 7.099], [9.552, 9.921, 10.86], [4.854, 9.644, 0.053], [10.224, 0.036, 1.895], [1.493, 5.382, 9.658], [10.183, 4.204, 7.946], [4.752, 1.623, 7.336], [2.995, 3.288, 8.764], [4.948, 3.892, 10.44], [3.144, 7.848, 4.504], [7.574, 5.534, 3.063], [5.513, 8.715, 2.719]], "Ti": [[2.417, 6.922, 8.606], [0.955, 11.322, 6.224], [1.411, 2.681, 4.169], [9.297, 11.171, 6.729], [2.934, 4.512, 10.342], [4.685, 2.517, 9.162], [7.738, 6.914, 1.741], [3.813, 0.334, 6.001], [5.145, 4.538, 1.154], [6.463, 5.018, 4.576], [9.796, 0.298, 0.145], [0.255, 3.552, 1.014], [10.767, 4.081, 6.171], [2.038, 8.713, 0.205], [5.189, 8.186, 1.039], [6.227, 0.442, 7.886], [5.804, 5.486, 9.112]]}}, "structure_relaxed_by_dft": {"cubic_cell_side_angstrom": 11.289, "positions_angstrom": {"La": [[7.206, 9.931, 3.884], [2.166, 0.825, 0.581], [3.526, 3.978, 6.361], [7.553, 8.706, 9.729], [2.671, 6.01, 2.908], [3.76, 10.03, 9.088], [10.68, 8.994, 2.011], [0.544, 2.602, 8.848], [10.597, 6.058, 10.019], [4.878, 7.801, 6.211], [5.28, 1.967, 3.406], [8.209, 3.653, 0.178], [11.102, 9.614, 9.036], [9.538, 1.636, 3.647], [8.719, 7.347, 6.632], [3.376, 9.807, 3.215], [7.739, 3.417, 7.301], [10.144, 5.587, 3.263], [6.028, 0.547, 0.296], [1.198, 7.721, 5.771]], "O": [[5.911, 6.212, 0.859], [0.031, 9.697, 6.483], [1.206, 2.317, 2.33], [7.033, 8.483, 5.651], [1.609, 9.927, 1.669], [2.405, 4.213, 4.269], [3.342, 4.918, 0.814], [7.252, 0.759, 2.898], [0.383, 7.995, 0.04], [4.922, 4.486, 2.925], [9.275, 7.507, 8.9], [7.495, 4.878, 9.55], [6.292, 10.643, 9.347], [0.647, 7.523, 8.36], [8.281, 1.321, 11.237], [1.815, 10.233, 10.368], [9.039, 6.169, 0.792], [7.694, 0.874, 6.867], [2.245, 0.375, 7.479], [4.96, 5.719, 5.23], [2.538, 6.033, 6.912], [3.303, 7.839, 1.455], [0.471, 1.053, 4.781], [4.965, 11.1, 4.59], [6.5, 1.935, 9.09], [3.919, 5.847, 9.336], [1.724, 3.042, 11.044], [10.594, 5.935, 5.656], [10.504, 3.747, 10.707], [9.833, 3.315, 1.897], [2.436, 10.449, 5.302], [6.349, 3.273, 5.084], [4.12, 0.576, 1.838], [1.041, 3.253, 6.515], [9.346, 2.911, 5.715], [10.736, 0.673, 7.507], [8.69, 7.979, 2.915], [5.512, 4.258, 7.799], [11.186, 0.874, 10.496], [7.116, 8.384, 0.695], [3.038, 8.431, 7.55], [0.573, 5.165, 1.564], [4.086, 1.123, 10.199], [11.132, 3.659, 4.179], [7.657, 5.446, 5.897], [9.196, 10.81, 4.921], [8.839, 9.803, 7.79], [3.214, 1.837, 5.004], [2.974, 7.982, 10.086], [6.194, 7.147, 8.374], [0.432, 7.394, 3.41], [6.114, 2.91, 1.181], [5.02, 10.453, 7.071], [9.497, 9.901, 10.856], [4.81, 9.618, 0.07], [10.196, 0.035, 1.896], [1.486, 5.36, 9.614], [10.137, 4.183, 7.926], [4.743, 1.605, 7.324], [2.986, 3.259, 8.736], [4.944, 3.89, 10.404], [3.14, 7.804, 4.476], [7.553, 5.482, 3.014], [5.483, 8.675, 2.731]], "Ti": [[2.409, 6.894, 8.56], [0.946, 11.286, 6.224], [1.407, 2.674, 4.162], [9.269, 11.14, 6.706], [2.927, 4.482, 10.299], [4.682, 2.495, 9.134], [7.722, 6.903, 1.738], [3.8, 0.318, 5.993], [5.115, 4.527, 1.154], [6.456, 4.988, 4.557], [9.761, 0.317, 0.151], [0.241, 3.533, 1.018], [10.737, 4.079, 6.155], [2.042, 8.681, 0.192], [5.165, 8.159, 1.044], [6.23, 0.438, 7.868], [5.796, 5.466, 9.091]]}}, "run_times": ["melt and quench on the learned potential PET-MAD-S 1.6 (with VASP's single points, to correct its pressure), 5 runs (101 to 104 atoms): 7,228 to 13,974 s each on 4 vCPUs (AMD EPYC).", "r²SCAN+rVV10 relaxation in VASP, 6 runs (96 to 104 atoms): 548 to 1,633 s each on 16 vCPUs (AMD EPYC, Intel Xeon).", "r²SCAN response to a field in VASP, 4 runs (101 to 104 atoms): 1,892 to 3,239 s each on 16 vCPUs (AMD EPYC, Intel Xeon).", "r²SCAN+rVV10 force constants in VASP, 4 runs (101 to 104 atoms): 1,033 to 2,162 s each on 16 vCPUs (AMD EPYC, Intel Xeon).", "r²SCAN+rVV10 elastic constants in VASP, 6 runs (96 to 104 atoms): 1,352 to 4,797 s each on 16 vCPUs (AMD EPYC, Intel Xeon).", "HSE06 levels in VASP, 4 runs (101 to 104 atoms): 408 to 583 s each on 16 vCPUs (AMD EPYC).", "r²SCAN optical spectrum in VASP, 4 runs (101 to 104 atoms): 1,147 to 2,322 s each on 16 vCPUs (AMD EPYC).", "melt and quench on the learned potential PET-MAD-S 1.6 (96 atoms): 8,817 s on 4 vCPUs (AMD EPYC)."]}